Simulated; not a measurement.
{"formula": "MgZnS2", "space_group": "Cm", "property": "dielectric response", "method": {"name": "r²SCAN perturbation theory, at 0 K", "program": "dft", "known_error": "In our tests against measurements, in r²SCAN, electronic permittivities of main-group and closed-shell compounds were typically 4% too high (65 crystals), and static ones under 20 were 4% off (85, mostly measured at room temperature)."}, "notes": ["The indices and the reflectance, at normal incidence, hold well below the gap and above the vibrations, and the polarisability is by Clausius and Mossotti's relation. A single permittivity is a mean over directions, and the single index and the reflectance follow from the mean electronic permittivity. The principal indices are listed lowest first, and the birefringence is their spread.", "Tensors have x along a and y in the plane of a and b, and a Born tensor is that of the atom at its site's listed position, with a row for each direction of the field. An element's sites are numbered in the structure's order.", "The listed frequencies are harmonic, at Γ and transverse, with each degenerate set given once. Stability away from Γ wasn't calculated.", "The static permittivity is for a cell that keeps its shape, so it leaves out any part from a piezoelectric strain.", "The remaining notes are on the crystal's structure and ground state.", "The gap in r²SCAN is typically 20 to 30% too narrow, by our tests."], "caution": "Some of these results are doubtful; see the notes after them.", "values": {"static_permittivity": 7.46, "electronic_permittivity": 4.52, "ionic_permittivity": 2.94, "refractive_index": 2.13, "principal_refractive_indices": [2.104, 2.13, 2.146], "birefringence": 0.042, "reflectance_below_the_gap": 0.13, "electronic_polarisability_Å3_per_formula_unit": 10.9, "static_permittivity_tensor": [[7.77, 0, 0.19], [0, 7.42, 0], [0.19, 0, 7.19]], "electronic_permittivity_tensor": [[4.6, 0, 0.03], [0, 4.54, 0], [0.03, 0, 4.43]], "born_charges_e": [{"site": "Mg1", "mean": 1.94, "tensor": [[1.81, 0, 0.1], [0, 1.8, 0], [0.09, 0, 2.2]]}, {"site": "Mg2", "mean": 1.94, "tensor": [[1.95, 0, 0.02], [0, 1.8, 0], [0.02, 0, 2.07]]}, {"site": "Zn1", "mean": 1.97, "tensor": [[2.19, 0, -0.03], [0, 2.06, 0], [-0.02, 0, 1.66]]}, {"site": "Zn2", "mean": 1.96, "tensor": [[2.03, 0, 0.06], [0, 2.07, 0], [0.04, 0, 1.79]]}, {"site": "S1", "mean": -1.95, "tensor": [[-1.78, 0, -0.06], [0, -2.15, 0], [-0.04, 0, -1.93]]}, {"site": "S2", "mean": -1.99, "tensor": [[-2.11, 0, -0.07], [0, -2.08, 0], [-0.04, 0, -1.79]]}, {"site": "S3", "mean": -1.96, "tensor": [[-2.23, 0, 0], [0, -1.72, 0], [-0.03, 0, -1.93]]}, {"site": "S4", "mean": -1.91, "tensor": [[-1.86, 0, 0], [0, -1.78, 0], [-0.03, 0, -2.09]]}], "infrared_active_frequencies_cm-1": [75, 78, 97, 97, 98, 102, 211, 232, 250, 260, 264, 270, 303, 309, 312, 336, 348, 351, 360, 360, 360], "permittivity_that_each_adds": [0.0, 0.0, 0.01, 0.02, 0.03, 0.0, 0.01, 0.22, 0.03, 0.44, 0.66, 0.14, 0.09, 0.0, 0.11, 0.25, 0.23, 0.12, 0.24, 0.12, 0.22], "other_optical_frequencies_cm-1": [], "highest_polar_longitudinal_frequency_cm-1": 418}, "structure": {"cell": {"a": 14.416, "b": 3.909, "c": 6.788, "beta": 117.96}, "sites": [["Mg", "2a", 0, 0, 0], ["Mg", "2a", 0.2449, 0, 0.9081], ["Zn", "2a", 0.494, 0, 0.4919], ["Zn", "2a", 0.7488, 0, 0.4172], ["S", "2a", 0.0535, 0, 0.7088], ["S", "2a", 0.3083, 0, 0.3136], ["S", "2a", 0.5636, 0, 0.2397], ["S", "2a", 0.8093, 0, 0.8012]], "relaxed_in": "r²SCAN", "starting_structure": "a calculated one from the Alexandria database"}, "ground_state": {"method": "r²SCAN", "program": "dft", "energy_above_hull_meV_per_atom": 28, "magnetic_order": "none"}, "notes_on_the_results": {"notes": ["The k-mesh may be coarse for the vibrations. It wasn't refined further, since a small error in their forces would change the static permittivity by under 4%.", "Of the 2.94 that the ions add to the mean permittivity, 0.66 comes from the vibration at 264 cm⁻¹ (kinetic energy 72% S and 26% Zn), 0.44 from that at 260 cm⁻¹ (76% S and 23% Zn) and 0.25 from that at 336 cm⁻¹ (57% Mg and 43% S). The lowest vibration that adds 0.1 or more is at 232 cm⁻¹ (54% Zn, 32% S and 14% Mg), and adds 0.22. The polar vibrations' mean frequency, weighted by what each adds and taken over inverse squares, is 290 cm⁻¹. That leaves out those under 232 cm⁻¹, which together add only 0.07.", "The lowest optical vibration's kinetic energy is 64% Zn and 28% S, and the highest one's 55% Mg and 45% S."]}, "run_times": {"this_property": ["r²SCAN DFPT Γ-point phonons, permittivity and Born charges with their ground state (8 atoms, 60 k-points, further k-points of its own for the field's response): 20 s on 16 vCPUs (AMD EPYC)."]}}